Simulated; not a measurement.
{"title": "HF breaking the Si–Si back bond of (*Ge)(*GeH)(*Si)SiF, with H₂O as the proton's relay, on Si₀.₅Ge₀.₅(100)-(2×1), with one H on each dimer atom, at site 2", "sort": "cleavage of a back bond", "process": "chemical etching, by neutral molecules or atoms in a vacuum, with no ions, light or solvent", "equation": "(*Ge)(*GeH)(*Si)SiF + HF(g) + H₂O(g) → (*Ge)(*GeH)SiF₂ + *SiH + H₂O(g)", "notation": "A star marks an atom that is bound to the rest of the solid, a dot a dangling bond, and (g) one molecule or atom in the gas.", "surface": "Si₀.₅Ge₀.₅(100)-(2×1), with one H on each dimer atom. On the reacting Si atom, F took the place of H.", "molecules": ["HF, hydrogen fluoride", "H₂O, water"], "series": [{"series": "A molecule breaks one of a surface atom's bonds (the etchant: HF; the surface: Si₀.₅Ge₀.₅(100)-(2×1), with one H on each dimer atom; the site: 2; the bond: to *Si (a back bond); the atom's end groups: F; the atom's bonds to the solid: 3)", "what_changes": "the proton's relay", "here": "H₂O"}, {"series": "A molecule breaks one of a surface atom's bonds (the etchant: HF; the proton's relay: H₂O; the surface: Si₀.₅Ge₀.₅(100)-(2×1), with one H on each dimer atom; the site: 2; the atom's end groups: F; the atom's bonds to the solid: 3; the kind of bond: one to the solid)", "what_changes": "the bond", "here": "to *Si (a back bond)"}, {"series": "A molecule breaks one of a surface atom's bonds (the etchant: HF; the proton's relay: H₂O; the atom's end groups: F; the atom's bonds to the solid: 3; the kind of bond: one to the solid)", "what_changes": "the surface and its site, and where an atom has unlike bonds the one that breaks", "here": "Si₀.₅Ge₀.₅(100)-(2×1), with one H on each dimer atom; site 2; (*Ge)(*GeH)(*Si)SiF; bond to *Si (a back bond)"}, {"series": "A molecule breaks one of a surface atom's bonds (the etchant: HF; the proton's relay: H₂O; the surface: Si₀.₅Ge₀.₅(100)-(2×1), with one H on each dimer atom; the site: 2; the atom's end groups at first: F; the kind of bond: one to the solid; the earlier steps' gas: HF)", "what_changes": "the number of earlier steps on that atom, and where an atom has unlike bonds the one that breaks", "here": "0, (*Ge)(*GeH)(*Si)SiF, bond to *Si (a back bond)"}], "method": {"slab": "The slab was cut from the bulk crystal, with 7 atomic layers and an H-capped back. The lowest 2 layers and their H are held. For this record DFT relaxed all but the 32 held atoms of the slab's 80 (Ge₂₈Si₂₈H₂₃F), in a periodic cell of 11.07 by 11.07 Å at 90° (1.22 nm²) that is 27.5 Å high. The cell's sides and the held atoms' places were set beforehand, with our DFT code, another plane-wave PAW code.", "dft": "Plane-wave PAW DFT in VASP 6.6.1, with a cutoff of 500 eV, a 2×2 mesh of k-points shifted from Γ by 0.5 and 0.5 of a step, Gaussian smearing of 0.01 eV and a dipole correction. Each gas is one molecule in a box, at the same cutoff. The PAW datasets are VASP's F_GW_new, Ge_GW, H_GW, O_GW_new and Si, whose projectors are applied in real space on slabs. Structures were converged on r²SCAN+rVV10's own forces, to 0.03 eV/Å unless a doubt says otherwise, by our optimiser, in which a learned potential only chooses the next point. Each energy is then a single point from a fresh start, with its total moment held at a whole number. Where a closed shell on a slab had orbitals that polarise easily, or a narrow gap, a start with opposed moments was tried too, and a triplet if that won, if the gap was narrow or, in r²SCAN+rVV10, if one atom had filled and empty levels close together. A molecule with a small gap was tried at other total moments. Other methods began from r²SCAN+rVV10's moments, and on a slab kept an open shell's total. The lowest state is given, and that search can miss a lower one. The values in HSE06-D3(BJ), rev-vdW-DF2 and RPBE are such single points on r²SCAN+rVV10's structures, and not those methods' own minima or saddles. RPBE has no dispersion term, so can put a state that dispersion binds, as it does a large adsorbed molecule, far too high. Short launches in RPBE start each run, seed its spins, and print the charges of r²SCAN+rVV10's orbitals, which they then hold still. Their energies and forces, of which VASP can warn, aren't used. HSE06's exact exchange is on VASP's coarser grid (PRECFOCK = Fast), which by an estimate puts about 1% of such cases off by 0.02 to 0.05 eV, or over 10% of a small value.", "search": "Paths were searched with the potential PET-MAD (PET-MAD-S 1.6, learned from r²SCAN without spin), with D3(BJ) added. From 1 choice of reacting atoms it relaxed 153 poses with the bonds half made, tried to climb from 3 of them to saddles, and drove the bonds from 16 other starts, and found 6 paths, repeats included. 4 of the lowest paths were then tried in DFT. The record gives one that runs downhill from the gas if there is one, and otherwise the lowest, preferring those without side reactions. Each saddle has a negative curvature in DFT, and was followed down on both sides. A lower path, or another reaction altogether, may exist. Any barrier between the gas and the path's start wasn't searched for in DFT. Beside those counts, a second search from 24 new starts, with another learned potential, offered DFT two further paths. The path that is given came from it. The lowest product was also sought by a second search, from new starts.", "clusters": "A value “on a cluster” is the slab's in HSE06-D3(BJ), plus the named method's less HSE06-D3(BJ)'s on H18F2Ge4OSi5, which is cut from each structure around the reacting atoms, with H on its 12 cut bonds. A gas is its own cluster. Those runs are PySCF's, all-electron and scalar-relativistic (X2C), with density fitting and no counterpoise correction. The functionals are in x2c-TZVPPall with added diffuse functions, and the VV10 and rVV10 terms are evaluated on densities that were converged without them. Whatever the cluster leaves out, such as most of a molecule's binding by dispersion, stays the hybrid's. As a test of the cut, the change from r²SCAN+rVV10 to HSE06-D3(BJ) in the barrier differs by 0.04 eV between cluster and slab, or 3% of that value. In six steps of deposition, ωB97M-V's values on a cluster lay a mean 0.07 eV (6%) from its values on the whole slab in our DFT code, mostly binding more, and 0.19 eV (25%) for one adsorption.", "zero_point_terms": "They are harmonic, from the vibrations of 15 atoms at and around the reacting bonds, with all the others held. DFT's are from central differences of 0.03 Å, which soften the turning of an X–H, so that a free H₂'s or HF's reads up to about 200i cm⁻¹. "}, "known_errors": ["Where 17 saddles from the same search were set against experiments, mostly for small molecules on silicon and metals, r²SCAN+rVV10's energy from the gas was off by 0.38 eV on average (70% of their mean size), and too low in 16. Against seven measured activation energies of eliminations from silanes, halodisilanes and germanes in the gas, r²SCAN+rVV10 with zero-point terms was off by 0.18 eV on average (8%), and missed our mark on the changes between like reactions (0.28 eV off, or about 100% of their mean size). On those molecules ωB97M-V (7%) and CCSD(T) (5%) met our marks. The highest step of one atom's removal didn't predict the measured activation energies of eight whole etches of Si and SiO₂, and missed our mark. Three of those, all by halogens or their atoms, had a stage for which no path to a stable product was found, and the other five were off by 0.8 eV on average (about 80%). These checks, and any counts of repeated searches, are from calculations in our DFT code, another code. The quickest 26 of 28 steps that were searched afresh in both codes had the same sort of outcome, though in one a search found only a part of the path. Their r²SCAN+rVV10 barriers and other energies differed by a mean 0.018 eV (under 2%), and by at most 0.05 eV but for two reaction energies (0.13 and 0.28 eV), whose searches probably found different products. The other 2 weren't compared.", "In a random 44 steps with a whole barrier, a harder search from another seed moved that by a mean 0.04 eV (3%), and lowered no highest saddle by over 0.05 eV, but in two it found only a barrier 0.3 or 0.5 eV (5 or 48%) higher. Of eight with a partial or stray path, it lowered one by 1.05 eV (75% of those barriers' mean). Of 11 with no barrier, it gave a saddle in one. ", "Energies are electronic ones, extrapolated to no smearing, with no zero-point, thermal or entropy terms and no spin–orbit coupling. They hold for this slab and coverage, and the slab's size wasn't varied for this case."], "doubts": ["The alloy is one random arrangement, with each layer half Ge and every dimer Si–Ge, whereas Ge gathers at a real face."], "reacting_bonds": {"mechanism_searched": "The reacting Si atom gains F, and the Si atom from which it parts gains H. The proton goes by way of H₂O, which takes it and gives up one of its own.", "site_and_mechanism": "by a relay", "bonds_to_form": ["Si49–F81", "O83–H82", "Si42–H84"], "bonds_to_break": ["F81–H82", "O83–H84", "Si49–Si42"]}, "outcome": "Two saddles were found on the path.", "values": [{"quantity": "barrier", "definition": "The energy of saddle 2 less that of the adsorbed complex. It's the path's largest rise from a minimum to a later saddle. The path itself starts 0.09 eV above the latter, and no barrier between those two was calculated.", "eV": {"r²SCAN+rVV10": 1.16, "HSE06-D3(BJ)": 1.29, "rev-vdW-DF2": 1.17, "RPBE": 1.51, "ωB97M-V on a cluster": 1.3}, "agreement": "The slab's 3 methods with dispersion span 0.13 eV, or 11% of r²SCAN+rVV10's value.", "zero_point_term_to_add_eV": {"r²SCAN+rVV10": -0.05}}, {"quantity": "saddle's energy from the gas", "definition": "The energy of saddle 2 less that of the reactants apart. It's negative where the saddle lies below the gas's level.", "eV": {"r²SCAN+rVV10": 0.23, "HSE06-D3(BJ)": 0.45, "rev-vdW-DF2": 0.29, "RPBE": 1.18, "ωB97M-V on a cluster": 0.49}, "agreement": "The slab's 3 methods with dispersion agree on the sign, and span 0.22 eV, or 96% of r²SCAN+rVV10's value. RPBE, without dispersion, has the same sign as r²SCAN+rVV10.", "zero_point_term_to_add_eV": {"r²SCAN+rVV10": 0.11}}, {"quantity": "reverse barrier", "definition": "The energy of saddle 2 less that of the path's end. It's the largest such rise on the way back from the path's end.", "eV": {"r²SCAN+rVV10": 1.56, "HSE06-D3(BJ)": 1.51, "rev-vdW-DF2": 1.44, "RPBE": 1.56, "ωB97M-V on a cluster": 1.8}, "agreement": "The slab's 3 methods with dispersion span 0.12 eV, or 8% of r²SCAN+rVV10's value.", "zero_point_term_to_add_eV": {"r²SCAN+rVV10": 0.03}}, {"quantity": "adsorption energy", "definition": "The energy of the adsorbed complex less that of the reactants apart. It's negative where the gas binds, before it reacts. Only places near the reacting sites were searched.", "eV": {"r²SCAN+rVV10": -0.93, "HSE06-D3(BJ)": -0.84, "rev-vdW-DF2": -0.88, "RPBE": -0.33, "ωB97M-V on a cluster": -0.82}, "agreement": "The slab's 3 methods with dispersion agree on the sign, and span 0.09 eV, or 10% of r²SCAN+rVV10's value. RPBE, without dispersion, has the same sign as r²SCAN+rVV10.", "zero_point_term_to_add_eV": {"r²SCAN+rVV10": 0.16}}, {"quantity": "reaction energy", "definition": "The energy of the products apart less that of the reactants apart. It's negative where the step releases energy. The surface after was relaxed from this path's end, and may not be in its lowest form.", "eV": {"r²SCAN+rVV10": -0.98, "HSE06-D3(BJ)": -0.75, "rev-vdW-DF2": -0.84, "RPBE": -0.49, "ωB97M-V on a cluster": -0.98}, "agreement": "The slab's 3 methods with dispersion agree on the sign, and span 0.23 eV, or 23% of r²SCAN+rVV10's value. RPBE, without dispersion, has the same sign as r²SCAN+rVV10.", "zero_point_term_to_add_eV": {"r²SCAN+rVV10": 0.02}}, {"quantity": "reaction energy before anything leaves", "definition": "The energy of the path's end less that of the reactants apart.", "eV": {"r²SCAN+rVV10": -1.34, "HSE06-D3(BJ)": -1.07, "rev-vdW-DF2": -1.15, "RPBE": -0.38, "ωB97M-V on a cluster": -1.31}, "agreement": "The slab's 3 methods with dispersion agree on the sign, and span 0.27 eV, or 20% of r²SCAN+rVV10's value. RPBE, without dispersion, has the same sign as r²SCAN+rVV10.", "zero_point_term_to_add_eV": {"r²SCAN+rVV10": 0.08}}, {"quantity": "desorption energy of what leaves", "definition": "The energy of the products apart less that of the path's end. It includes the surface's relaxation afterwards, and no barrier to it was searched for.", "eV": {"r²SCAN+rVV10": 0.36, "HSE06-D3(BJ)": 0.31, "rev-vdW-DF2": 0.31, "RPBE": -0.11, "ωB97M-V on a cluster": 0.33}, "agreement": "The slab's 3 methods with dispersion agree on the sign, and span 0.05 eV, or 14% of r²SCAN+rVV10's value. RPBE, without dispersion, has the opposite sign to r²SCAN+rVV10.", "zero_point_term_to_add_eV": {"r²SCAN+rVV10": -0.06}}], "rate_constants": {"about": "log₁₀ of rates in s⁻¹ over one saddle at one site, by harmonic transition-state theory. Each takes its method's energies, and r²SCAN+rVV10's quantum vibrations of the atoms that the zero-point terms cover, with those under 50 cm⁻¹ raised to that. The spread is that of the methods with dispersion. It isn't the whole error, since tunnelling, other paths, anharmonic motion and the other atoms' entropy are left out. None is given where a barrier is too low for the theory, or from a molecule that the method binds by under 3kT. They haven't been checked against measurements, and aren't rates of growth or etching.", "tables": [{"of": "From the adsorbed complex over saddle 2. The molecule can desorb instead, so this doesn't rank gases by how readily they react.", "rates": [{"celsius": 25, "log10_per_second": {"r²SCAN+rVV10": -7.3, "HSE06-D3(BJ)": -9.4, "rev-vdW-DF2": -7.4, "RPBE": -13.1, "ωB97M-V on a cluster": -9.7}, "spread_in_decades": 2.4}, {"celsius": 250, "log10_per_second": {"r²SCAN+rVV10": 0.6, "HSE06-D3(BJ)": -0.7, "rev-vdW-DF2": 0.5, "RPBE": -2.8, "ωB97M-V on a cluster": -0.8}, "spread_in_decades": 1.4}, {"celsius": 600, "log10_per_second": {"r²SCAN+rVV10": 4.7, "HSE06-D3(BJ)": 3.9, "rev-vdW-DF2": 4.6, "RPBE": null, "ωB97M-V on a cluster": 3.8}, "spread_in_decades": 0.9}]}, {"of": "Backwards from the path's end over saddle 2. The molecule can desorb instead, so this doesn't rank gases by how readily they react.", "rates": [{"celsius": 25, "log10_per_second": {"r²SCAN+rVV10": -15.6, "HSE06-D3(BJ)": -14.7, "rev-vdW-DF2": -13.5, "RPBE": null, "ωB97M-V on a cluster": -19.5}, "spread_in_decades": 6.0}, {"celsius": 250, "log10_per_second": {"r²SCAN+rVV10": -4.3, "HSE06-D3(BJ)": -3.8, "rev-vdW-DF2": -3.1, "RPBE": null, "ωB97M-V on a cluster": -6.5}, "spread_in_decades": 3.4}, {"celsius": 600, "log10_per_second": {"r²SCAN+rVV10": 1.6, "HSE06-D3(BJ)": 2.0, "rev-vdW-DF2": 2.4, "RPBE": null, "ωB97M-V on a cluster": 0.3}, "spread_in_decades": 2.1}]}]}, "notes": ["A separate search over sites and conformers found no product of this equation alone that lies more than 0.05 eV below this path's."], "states": {"about": "All of these are r²SCAN+rVV10's, unless a key names another method. An atom's number is its place in the cell, and a bonded neighbour is any atom within about 1.3 times the sum of the covalent radii, which at a saddle can be a mere contact. Energies count from the surface before the step, with any arriving gas far away. An imaginary wavenumber is from DFT's curvature along a direction that the optimiser's model gave, so its size is roughly a lower limit. Stiff vibrations are the harmonic ones above 1300 cm⁻¹, of the atoms around the reacting bonds alone. A slab's gap and edges are those of the whole thin slab at its k-points, surface states and underside included, so they aren't the material's own. Those points omit Γ, so they can overstate even the slab's gap, and serve only to compare states. Where a molecule has no bound empty level, its LUMO is a state of its box. The dipole is the whole cell's, and is positive where its positive end is on top. Bader's charges are left out where their basins were doubtful, and on a slab with covalent bonds between like atoms, where their signs can mislead. Hirshfeld's are on another scale, and are usually several times smaller. ", "in_order": [{"state": "the surface before the step", "is": "a minimum", "lengths_Å": {"Si49–Si42": 2.36}, "stiff_vibrations_per_cm": [2083, 2092], "bonded_neighbours_Å": {"Si42": "Si37 2.36, Si49 2.36, Si34 2.39, Ge50 2.41", "Si49": "F80 1.61, Si42 2.36, Ge41 2.40, Ge52 2.46"}, "hirshfeld_charges_e": {"Si42": -0.01, "Si49": 0.19}, "gap_eV": {"r²SCAN+rVV10": 1.63, "HSE06-D3(BJ)": 2.02}, "band_edges_from_the_vacuum_eV": {"r²SCAN+rVV10": {"highest_filled": -5.23, "lowest_empty": -3.6}, "HSE06-D3(BJ)": {"highest_filled": -5.46, "lowest_empty": -3.44}}, "dipole_e_Å": -0.11}, {"state": "the first arriving gas", "is": "a molecule of HF", "lengths_Å": {"F81–H82": 0.92}, "stiff_vibrations_per_cm": [4055], "bonded_neighbours_Å": {"F81": "H82 0.92", "H82": "F81 0.92"}, "hirshfeld_charges_e": {"F81": -0.22, "H82": 0.22}, "homo_lumo_gap_eV": {"r²SCAN+rVV10": 9.72, "HSE06-D3(BJ)": 10.73}}, {"state": "the second arriving gas", "is": "a molecule of H₂O", "lengths_Å": {"O83–H84": 0.96}, "stiff_vibrations_per_cm": [1629, 3778, 3882], "bonded_neighbours_Å": {"O83": "H84 0.96, H85 0.96", "H84": "O83 0.96"}, "hirshfeld_charges_e": {"O83": -0.31, "H84": 0.15}, "homo_lumo_gap_eV": {"r²SCAN+rVV10": 7.19, "HSE06-D3(BJ)": 7.95}}, {"state": "the adsorbed complex", "is": "a minimum off the path, the lowest that was found with the gas whole, which may lie at another site", "energy_eV": -0.93, "lengths_Å": {"O83–H82": 1.53, "F81–H82": 0.97, "O83–H84": 0.97, "H85–F80": 1.86, "F81–Ge41": 3.09}, "stiff_vibrations_per_cm": [1632, 2077, 2080, 2988, 3676, 3782], "bonded_neighbours_Å": {"Ge41": "Si49 2.40, Ge56 2.44, Ge36 2.45, Ge33 2.45", "F80": "Si49 1.64", "F81": "H82 0.97", "H82": "F81 0.97", "O83": "H84 0.97, H85 0.97", "H84": "O83 0.97", "H85": "O83 0.97"}, "hirshfeld_charges_e": {"Ge41": 0.0, "F80": -0.17, "F81": -0.21, "H82": 0.12, "O83": -0.21, "H84": 0.16, "H85": 0.14}, "gap_eV": {"r²SCAN+rVV10": 1.62, "HSE06-D3(BJ)": 2.01}, "dipole_e_Å": 0.02}, {"state": "the path's start", "is": "a minimum", "energy_eV": -0.84, "lengths_Å": {"Si49–F81": 3.37, "O83–H82": 1.56, "Si42–H84": 4.78, "F81–H82": 0.97, "O83–H84": 0.96, "Si49–Si42": 2.36}}, {"state": "saddle 1", "is": "a saddle", "energy_eV": 0.0, "lengths_Å": {"Si49–F81": 1.91, "O83–H82": 1.18, "Si42–H84": 3.79, "F81–H82": 1.16, "O83–H84": 0.97, "Si49–Si42": 2.48}, "angles_deg": {"H82–F81–Si49": 126, "Si42–Si49–F81": 82, "F81–H82–O83": 175, "H84–O83–H82": 114, "O83–H84–Si42": 88, "Si49–Si42–H84": 84}, "stiff_vibrations_per_cm": [1504, 1659, 2053, 2078, 3355, 3624], "bonded_neighbours_Å": {"Si42": "Si37 2.36, Si34 2.40, Si49 2.48, Ge50 2.42", "Si49": "F80 1.65, F81 1.91, Ge41 2.45, Ge52 2.46, Si42 2.48", "F81": "H82 1.16, Si49 1.91", "H82": "F81 1.16, O83 1.18", "O83": "H84 0.97, H85 0.99, H82 1.18", "H84": "O83 0.97"}, "hirshfeld_charges_e": {"Si42": -0.03, "Si49": 0.21, "F81": -0.14, "H82": 0.13, "O83": -0.12, "H84": 0.18}, "gap_eV": {"r²SCAN+rVV10": 1.61, "HSE06-D3(BJ)": 1.99}, "dipole_e_Å": 0.05}, {"state": "intermediate 1", "is": "a minimum", "energy_eV": -0.05, "lengths_Å": {"Si49–F81": 1.75, "O83–H82": 1.05, "Si42–H84": 4.02, "F81–H82": 1.37, "O83–H84": 0.98, "Si49–Si42": 2.51}}, {"state": "saddle 2", "is": "a saddle", "energy_eV": 0.23, "lengths_Å": {"Si49–F81": 1.66, "O83–H82": 1.0, "Si42–H84": 2.05, "F81–H82": 1.59, "O83–H84": 1.07, "Si49–Si42": 3.08}, "angles_deg": {"H82–F81–Si49": 127, "Si42–Si49–F81": 83, "F81–H82–O83": 144, "H84–O83–H82": 99, "O83–H84–Si42": 162, "Si49–Si42–H84": 70}, "stiff_vibrations_per_cm": [1399, 1579, 1972, 2062, 2076, 3138, 3268], "bonded_neighbours_Å": {"Si42": "Si37 2.36, Si34 2.40, Ge50 2.42", "Si49": "F80 1.64, F81 1.66, Ge52 2.42, Ge41 2.43", "F81": "Si49 1.66", "H82": "O83 1.00", "O83": "H82 1.00, H85 1.00, H84 1.07", "H84": "O83 1.07"}, "hirshfeld_charges_e": {"Si42": -0.09, "Si49": 0.26, "F81": -0.16, "H82": 0.17, "O83": -0.08, "H84": 0.1}, "gap_eV": {"r²SCAN+rVV10": 1.51, "HSE06-D3(BJ)": 1.89}, "dipole_e_Å": 0.11}, {"state": "the path's end", "is": "a minimum", "energy_eV": -1.34, "lengths_Å": {"Si49–F81": 1.62, "O83–H82": 0.97, "Si42–H84": 1.49, "F81–H82": 1.88, "O83–H84": 2.96, "Si49–Si42": 3.63}, "stiff_vibrations_per_cm": [1630, 2078, 2125, 2134, 3713, 3818], "bonded_neighbours_Å": {"Si42": "H84 1.49, Si37 2.34, Si34 2.35, Ge50 2.40", "Si49": "F80 1.61, F81 1.62, Ge52 2.42, Ge41 2.44", "F81": "Si49 1.62", "H82": "O83 0.97", "O83": "H85 0.96, H82 0.97", "H84": "Si42 1.49"}, "hirshfeld_charges_e": {"Si42": 0.07, "Si49": 0.33, "F81": -0.16, "H82": 0.12, "O83": -0.27, "H84": -0.09}, "gap_eV": {"r²SCAN+rVV10": 1.76, "HSE06-D3(BJ)": 2.16}, "dipole_e_Å": -0.07}, {"state": "the surface after the step", "is": "a minimum", "lengths_Å": {"Si49–F81": 1.6, "Si42–H84": 1.49, "Si49–Si42": 3.63}, "stiff_vibrations_per_cm": [2080, 2105, 2152], "bonded_neighbours_Å": {"Si42": "H84 1.49, Si37 2.34, Si34 2.35, Ge50 2.40", "Si49": "F81 1.60, F80 1.61, Ge52 2.42, Ge41 2.44", "F81": "Si49 1.60", "H84": "Si42 1.49"}, "hirshfeld_charges_e": {"Si42": 0.06, "Si49": 0.34, "F81": -0.18, "H84": -0.09}, "gap_eV": {"r²SCAN+rVV10": 1.76, "HSE06-D3(BJ)": 2.17}, "band_edges_from_the_vacuum_eV": {"r²SCAN+rVV10": {"highest_filled": -5.37, "lowest_empty": -3.61}, "HSE06-D3(BJ)": {"highest_filled": -5.61, "lowest_empty": -3.45}}, "dipole_e_Å": -0.2}, {"state": "the leaving gas", "is": "a molecule of H₂O", "lengths_Å": {"O83–H82": 0.96}, "stiff_vibrations_per_cm": [1636, 3785, 3888], "bonded_neighbours_Å": {"H82": "O83 0.96", "O83": "H82 0.96, H85 0.96"}, "hirshfeld_charges_e": {"H82": 0.15, "O83": -0.31}, "homo_lumo_gap_eV": {"r²SCAN+rVV10": 7.2, "HSE06-D3(BJ)": 7.96}}]}, "structures": {"about": "Positions in Å of the reacting groups and the atoms that hold them, with the vacuum along +z. The minima and saddles are r²SCAN+rVV10's. The slab is periodic in its plane, so two bonded atoms may be printed a cell apart.", "the path's start": "Si34 5.54 8.31 12.65; Si37 8.28 5.53 12.39; Ge41 4.21 4.07 13.94; Si42 6.99 6.85 13.87; Si49 6.06 5.06 15.10; Ge50 8.82 7.78 15.14; Ge52 7.78 3.30 15.20; F80 5.56 5.53 16.58; F81 8.42 5.49 17.46; H82 7.83 6.06 17.98; O83 6.72 6.91 18.67; H84 6.85 7.85 18.54; H85 5.99 6.66 18.08", "saddle 1": "Si34 5.56 8.27 12.66; Si37 8.25 5.54 12.40; Ge41 4.25 4.12 13.99; Si42 6.93 6.76 13.93; Si49 6.04 4.99 15.42; Ge50 8.78 7.79 15.10; Ge52 7.83 3.32 15.21; F80 5.31 4.26 16.71; F81 6.36 6.30 16.76; H82 5.82 7.32 16.86; O83 5.26 8.35 17.06; H84 5.68 9.11 16.63; H85 4.32 8.35 16.78", "saddle 2": "Si34 5.61 8.30 12.63; Si37 8.20 5.54 12.43; Ge41 4.21 4.05 14.07; Si42 6.88 6.77 13.96; Si49 5.97 4.40 15.71; Ge50 8.76 7.77 15.09; Ge52 7.98 3.14 15.21; F80 5.43 3.23 16.74; F81 6.01 5.53 16.92; H82 5.35 6.97 16.91; O83 5.22 7.79 16.35; H84 5.60 7.42 15.42; H85 4.26 8.05 16.29", "the path's end": "Si34 5.53 8.37 12.59; Si37 8.26 5.54 12.35; Ge41 4.20 4.02 14.10; Si42 7.03 6.96 13.74; Si49 5.88 4.24 15.85; Ge50 8.79 7.78 15.14; Ge52 7.94 3.12 15.23; F80 5.36 3.19 16.97; F81 5.99 5.56 16.77; H82 5.66 7.40 16.60; O83 5.55 8.31 16.29; H84 6.13 6.03 14.49; H85 4.86 8.68 16.86"}, "run_times": ["search for the step's paths with the learned potential PET-MAD and D3(BJ) (85 atoms): 3,113 s on 16 vCPUs (AMD EPYC).", "starts for a second search with the learned potential PET-MAD and D3(BJ) (85 atoms): 252 s on 8 vCPUs (AMD EPYC).", "searches for saddles and their ends with a learned potential, and not DFT (85 atoms): 59 s on one shared H100.", "single points on a second search's paths with the learned potential PET-MAD and D3(BJ) (85 atoms): 76 s on 4 vCPUs (AMD EPYC).", "search for the lowest product with the learned potential PET-MAD and D3(BJ), 2 runs (82 to 85 atoms): 181 to 184 s each on 16 vCPUs (AMD EPYC).", "first guesses at the step's saddles with the learned potential PET-MAD and D3(BJ) (82 atoms): 346 s on 16 vCPUs (AMD EPYC).", "relaxations with a learned potential, and not DFT (82 atoms): 33 s on one shared H100.", "checks of the proposed structures with the learned potential PET-MAD and D3(BJ) (82 atoms): 19 s on 8 vCPUs (AMD EPYC).", "single points of a molecule or a capped cluster in HSE06-D3(BJ), ωB97M-V, r²SCAN+rVV10, in a triple-zeta basis, in PySCF, 6 runs (25 to 30 atoms): 289 to 459 s each on 16 vCPUs (AMD EPYC, Intel Xeon).", "single points of a molecule or a capped cluster in HSE06-D3(BJ), ωB97M-V, r²SCAN+rVV10, in a triple-zeta basis, in PySCF, 3 runs (2 to 3 atoms): 10 to 12 s each on 8 vCPUs (AMD EPYC, Intel Xeon)."]}